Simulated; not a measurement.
{"title": "Selective deposition: MoO₂Cl₂ [dichlorodioxomolybdenum] on a layer of the inhibitor OctPO₃H₂ [octylphosphonic acid] on amorphous Si₃N₄ with 4.3 NH₂ and 4.3 NH per nm²", "layer": {"each_molecule_binds_by": "OctPO₃H₂ + NH₂* → PC₈H₁₈O₃* + NH₃", "molecules_in_the_full_cell": 5, "molecules_per_nm2": 4.3, "note": "The layer is taken as given here, whether or not it would form and last at a process's temperature. Its groups differ in their H atoms, and by their shortest bonds the cell has 4 PC₈H₁₈O₃ and 1 PC₈H₁₇O₃."}, "notation": "A star marks what is bound to the surface, and an inhibitor's group is written as its formula in square brackets.", "series": [{"series": "Selective deposition: MoO₂Cl₂ [dichlorodioxomolybdenum] on a layer of OctPO₃H₂ [octylphosphonic acid] on each surface", "what_changes": "the surface"}, {"series": "Selective deposition: each precursor on a layer of OctPO₃H₂ [octylphosphonic acid] on amorphous Si₃N₄ with 4.3 NH₂ and 4.3 NH per nm²", "what_changes": "the precursor"}, {"series": "Selective deposition: MoO₂Cl₂ [dichlorodioxomolybdenum] on a layer of each inhibitor on amorphous Si₃N₄ with 4.3 NH₂ and 4.3 NH per nm²", "what_changes": "the inhibitor"}], "method": {"slab": "The slab was cut from a glass that learned NEP potentials quenched from the melt, and that r²SCAN+rVV10 relaxed to zero stress. Its lower part is held, and the cut bonds there are capped with H. The learned PET-MAD-S 1.6 annealed both the glass and the slab's top, and r²SCAN+rVV10 then chose among several forms. Learned potentials proposed the layer's packing. For this record DFT relaxed all but the 39 held atoms of the slab's 240 (Si₃₁P₅C₄₀H₁₀₈N₄₁O₁₅), in a periodic cell of 10.73 by 10.87 Å at 87° (1.16 nm²) that is 35 Å high. Those atoms and that height are the full layer's.", "dft": "Plane-wave PAW DFT, with a cutoff of 540 eV (around which the plane waves fade out), the Γ point alone, Gaussian smearing of 0.01 eV and a dipole correction. Each gas is one molecule in a box, at the same cutoff. Structures were converged on r²SCAN+rVV10's own forces, to 0.05 eV/Å, or at worst 0.1, unless a doubt says otherwise, by our optimiser, in which a learned potential only chooses the next point. Each energy is then a single point with a search for lower electronic states, magnetic ones included. The values in HSE06-D3(BJ), optB88-vdW, rev-vdW-DF2 and ωB97M-V are such single points on r²SCAN+rVV10's structures, and not those methods' own minima or saddles.", "search": "The structures were proposed by the potential PET-MAD (PET-MAD-S 1.6, learned from r²SCAN without spin), with D3(BJ) added. For binding, the whole precursor was dropped on the layer from up to 24 starts, and the lowest were briefly annealed with the layer. A reaction's own start counts as bound too, unless the potential's way in to it has a hump that would hinder it. A lower start behind such a hump is noted, or listed as a reaction if it binds by over 1.8 eV. Each search's energies count from the lowest, in DFT, of a few forms of the layer alone, among them any lower one that it had itself made. These reactions were searched, unless a note says otherwise: up to three sorts with the face itself, at the roomiest places that the layer leaves, and the likeliest of a few sorts of attack on the inhibitor. For each, the precursor was lowered into the layer from up to 24 starts, held with its bonds half made, and annealed. The lowest structures were climbed to saddles, or scanned along those bonds. Where the top was low, the precursor was also drawn back out by stages, to look for a higher point on its way in. DFT then converged the best path's top and its products, but didn't follow the path between them. A saddle has a negative curvature in DFT along the reacting bonds, and may have soft unstable motions besides. Where none was reached, the top is a structure that springs held, without the springs' energy, which can lie above or below the true saddle. Where the way in has a top too, the values are for the one whose free energy at 500 K is estimated to be higher, and each rate takes whichever is higher by its own method and temperature. A second learned potential also annealed some of the best structures, and its structure is used where DFT found that clearly lower. Where that had lowered a saddle much, its products were also relaxed from there, and are given if they're clearly lower. A lower pose or path, or another reaction altogether, may exist.", "states": "All of these are r²SCAN+rVV10's, unless a key names another method. An atom's number is its place in the cell, and a bonded neighbour is any atom within about 1.3 times the sum of the covalent radii, which at a saddle can be a mere contact. Energies count from the surface before the step, with any arriving gas far away. A slab's gap and edges are those of the whole thin slab at its k-points, surface states and underside included, so they aren't the material's own. The dipole is the whole cell's, and is positive where its positive end is on top. The room above a site is the mean distance to the inhibitors' nearest heavy atom from points 1.5, 3 and 4.5 Å above it, each counted up to 6 Å. Positions are those of the precursor and the atoms that hold it, with the vacuum along +z.", "rates": "Rates are by transition-state theory, from each named method's energies on r²SCAN+rVV10's structures, with a value for each temperature. The spread is the range of the methods' logarithms. rev-vdW-DF2 and optB88-vdW are close kin, so their agreement shows little. Gases are ideal, with their translation, rigid rotation, symmetry number and spin. Calculated vibrations are r²SCAN+rVV10's harmonic ones, of the whole molecule and of the surface's light atoms that it engages. A small imaginary one counts as real, and any under 50 cm⁻¹ is raised to that. Estimated vibrations come from a rule of ours, which turns a gas's rigid motions into soft vibrations and is fitted to calculated ones, so their prefactors are only typical ones. On 919 calculated states, most of them outside that fit, it misses the free energy's thermal part by 12% on average (about 13-fold in a rate at 280 °C), and by far more with bulky ligands, so it's shifted to match a like calculated state where there is one. Every site is taken to cover 0.2 nm², to match the calculated one, to ignore its neighbours and to trap each molecule that strikes it while it's empty. Desorption follows from that by detailed balance. “At once” marks a constant over kT/h, about 10¹³ s⁻¹, where this theory fails and no spread is given. A reaction's rate is how fast an unreacted site is converted for good, if that were its only reaction. A product can fall back until its by-product leaves, or until a further step uses it up, which is assumed to take a second. Only the time that a site spends unreacted is counted, so a rate can exceed that step's. The rate includes the wait for a molecule, so it can't exceed the collisions, and methods that all reach that limit may still differ on the barrier. Tunnelling, other conformers and a weakly bound molecule's free gliding are left out, so the spread isn't the whole error. These are single steps on an ideal face, and not rates of growth."}, "known_errors": ["This method's transition states missed our check against measurements: r²SCAN+rVV10 put 18 of 19, mostly of small molecules on silicon and metals, lower against the gas than experiments do, and was off by 0.38 eV on average (76% of their mean size, or 3.7 decades in a rate at 250 °C), and rev-vdW-DF2 by 0.30 eV (59%). A second check judged r²SCAN+rVV10's mean errors by pass marks that we fixed beforehand. Its measurements are mostly of small molecules, and its desorptions mostly of weakly bound ones, near 200 K. The 55 free-energy barriers to desorption from metals were 22% off, mostly too high, which passes, but is no better than guessing one value for all (rev-vdW-DF2 was 30% off, mostly too low, and misses). Without Au and Ag r²SCAN+rVV10's error is 32%, which would miss. The 31 on bare oxides and graphite were 18% off, which passes (rev-vdW-DF2 was 29% off, and misses). The 20 prefactors of desorption were 1.5 decades off, mostly too high, which only just passes, but is no better than guessing one value for all. The 16 free-energy barriers to a first reaction on metals were 26% off, mostly too low, which misses (rev-vdW-DF2 was 26% off, mostly too low, and misses). The 14 free-energy barriers to a layer's decomposition on metals were 51% off, mostly too high, which misses, and is no better than guessing one value for all (rev-vdW-DF2 was 50% off, and misses). The worst was four times too high, in a perfect layer that left its fragments no free site, and 3 more layers gave no value. The 10 chances that a precursor reacts at a collision were 4.2 decades off, too high in 8, which misses, and is no better than guessing one value for all (rev-vdW-DF2 was 4.0 decades off, too high in 8, and misses). About half of those references are our estimates from the dose that saturates a face, whereas the calculation is for its best site. The 12 chances that H₂ or CH₄ reacts at a collision with a metal were 1.6 decades off, too high in 12, which passes (rev-vdW-DF2 was 1.0 decades off, too high in 10, and passes). The 43 full layers' densities were 27% off, which misses. On metals the outcome was right for 42 of 43 molecules that react on heating, and 18 of 27 that leave whole, which misses. Another 5 of its slowest cases hadn't ended. No rate was checked for a precursor of Mo, Ru or Hf, on a native oxide, or for any precursor on a layer.", "The layer is one packing in a small periodic cell, on an ideal slab, and a missing molecule repeats in every cell. A real layer has a range of gaps, and boundaries and dirt, and can spread aside to make room. A co-reactant can also change it, as by hydrolysing a silane's remaining ligands. So these numbers don't say whether a real film grows. No barrier in a layer has been checked against a measurement.", "Forty cases on layers were searched again, from another seed and with twice the effort. In r²SCAN+rVV10, 76 bound states moved by 0.06 eV on average (5% of the binding), and three were lower by 0.2 to 0.9 eV. 126 reactions' tops moved by 0.15 eV (13% of their mean distance from the gas's level): 12 were lower by 0.2 to 1.3 eV, and 14 higher by 0.2 to 1.0. So the fastest rate at 250 °C moved over a hundredfold on 17 of 75 faces. Both searches share their potentials and their rules for sites, and can miss the same path.", "Outside the rates, energies are electronic ones, extrapolated to no smearing, with no zero-point, thermal or entropy terms and no spin–orbit coupling. They hold for this slab and coverage, and the slab's size wasn't varied for this case.", "These are calculated steps on ideal slabs, and no forecast of whether or where a film grows, even where the methods agree. A rule that we built on such steps called 22 of 50 published cases of selective deposition rightly (44%), where always saying “no selectivity” gets 25.", "The Si₃N₄ slab isn't in its lowest form. The values here count from the slab as it was prepared, unless they say otherwise."], "doubts": ["This is one patch of 1.2 nm² of one glass, whose sites differ from each other and from other patches'. Its top has tetrahedra that share an edge, which may be unusually reactive."], "on_the_full_layer": {"the_layer_alone": {"room_above_the_roomiest_site_Å": 2.3, "gap_eV": {"r²SCAN+rVV10": 4.07, "HSE06-D3(BJ)": 5.01}, "band_edges_from_the_vacuum_eV": {"r²SCAN+rVV10": {"highest_filled": -6.05, "lowest_empty": -1.99}, "HSE06-D3(BJ)": {"highest_filled": -6.73, "lowest_empty": -1.72}}, "dipole_e_Å": -0.5}, "binding": {"value": {"quantity": "adsorption energy of the whole precursor, which is negative where it binds", "eV": {"r²SCAN+rVV10": -0.39, "HSE06-D3(BJ)": -0.44, "optB88-vdW": -0.48, "rev-vdW-DF2": -0.28}, "agreement": "The slab's 4 methods with dispersion agree on the sign, and span 0.20 eV, or 51% of r²SCAN+rVV10's value."}, "held_by": "no bond or hydrogen bond, going by distances", "shortest_distances_Å": {"its Mo to an inhibitor's H": 3.02}, "height_of_its_Mo_above_the_undisturbed_layer's_highest_heavy_atom_Å": 0.4, "bader_charge_of_the_bound_molecule_e": -0.01}, "reactions": [{"sort": "exchange of its Cl with the face's N–H", "equation": "N–H* + MoO₂Cl₂ → N–MoO₂Cl* + HCl"}, {"sort": "an attack at the inhibitor's own O–H", "equation": "[C₈H₁₇O₃P]H* + MoO₂Cl₂ → [C₈H₁₇O₃P]MoOCl₂(OH)*", "outcome": "Its products didn't keep their bonds as DFT relaxed them."}], "rates": {"celsius": [250, 400, 550], "gas_pressure_Pa": 10, "log10_collisions_with_a_site_per_second": [4.2, 4.2, 4.1], "the_whole_molecule": {"vibrations": "estimated", "entropy_of_adsorption_J_per_mol_K_at_400_C_and_1_bar": -163, "desorption": {"log10_rate_constant_per_second": {"r²SCAN+rVV10": ["at once", "at once", "at once"], "rev-vdW-DF2": ["at once", "at once", "at once"], "optB88-vdW": ["at once", "at once", "at once"], "HSE06-D3(BJ)": ["at once", "at once", "at once"]}}, "log10_share_of_sites_taken_if_it_did_not_react": {"r²SCAN+rVV10": [-9.9, -10.5, -10.8], "rev-vdW-DF2": [-10.9, -11.2, -11.5], "optB88-vdW": [-9.0, -9.8, -10.3], "HSE06-D3(BJ)": [-9.3, -10.0, -10.5], "spread": [1.9, 1.4, 1.2]}}, "reactions": [{"equation": "N–H* + MoO₂Cl₂ → N–MoO₂Cl* + HCl"}]}}, "on_the_layer_with_one_molecule_missing": {"the_layer_alone": {"room_above_the_roomiest_site_Å": 2.7, "gap_eV": {"r²SCAN+rVV10": 4.12, "HSE06-D3(BJ)": 5.06}, "band_edges_from_the_vacuum_eV": {"r²SCAN+rVV10": {"highest_filled": -6.09, "lowest_empty": -1.97}, "HSE06-D3(BJ)": {"highest_filled": -6.76, "lowest_empty": -1.7}}, "dipole_e_Å": -0.52}, "binding": {"value": {"quantity": "adsorption energy of the whole precursor, which is negative where it binds", "eV": {"r²SCAN+rVV10": -0.55, "HSE06-D3(BJ)": -0.61, "optB88-vdW": -0.66, "rev-vdW-DF2": -0.44, "ωB97M-V": -0.59}, "agreement": "The slab's 5 methods with dispersion agree on the sign, and span 0.22 eV, or 40% of r²SCAN+rVV10's value."}, "held_by": "no bond or hydrogen bond, going by distances", "shortest_distances_Å": {"its Mo to an inhibitor's H": 3.04}, "height_of_its_Mo_above_the_undisturbed_layer's_highest_heavy_atom_Å": -0.7, "bader_charge_of_the_bound_molecule_e": -0.01, "notes_on_the_results": {"doubts": ["The search met a form of the layer that lies 0.25 eV below the one that it was given, and its energies count from that."]}}, "reactions": [{"sort": "exchange of its Cl with the face's N–H", "equation": "N–H* + MoO₂Cl₂ → N–MoO₂Cl* + HCl", "outcome": "DFT converged a saddle. On the way in between the inhibitors, the potential found no hump that lay above both its own top of the reaction and a level 1.1 eV under the gas.", "doubts": ["Some of these results are doubtful; see the notes after them."], "values": [{"quantity": "energy of the saddle, from the layer and the gas apart", "eV": {"r²SCAN+rVV10": 0.8, "HSE06-D3(BJ)": 0.64, "optB88-vdW": 0.86, "rev-vdW-DF2": 1.01, "ωB97M-V": 0.75}, "agreement": "The slab's 5 methods with dispersion agree on the sign, and span 0.37 eV, or 46% of r²SCAN+rVV10's value."}, {"quantity": "barrier, from the bound precursor to the saddle", "eV": {"r²SCAN+rVV10": 1.35, "HSE06-D3(BJ)": 1.25, "optB88-vdW": 1.52, "rev-vdW-DF2": 1.45, "ωB97M-V": 1.34}, "agreement": "The slab's 5 methods with dispersion span 0.27 eV, or 20% of r²SCAN+rVV10's value."}, {"quantity": "reaction energy with all the products on the surface, from the layer and the gas apart", "eV": {"r²SCAN+rVV10": 0.18, "HSE06-D3(BJ)": 0.01, "optB88-vdW": 0.26, "rev-vdW-DF2": 0.39, "ωB97M-V": 0.22}, "agreement": "The slab's 5 methods with dispersion agree on the sign, and span 0.38 eV, or 211% of r²SCAN+rVV10's value."}, {"quantity": "reaction energy with its last product in the gas, from the layer and the gas apart", "eV": {"r²SCAN+rVV10": 0.75, "HSE06-D3(BJ)": 0.53, "optB88-vdW": 0.86, "rev-vdW-DF2": 0.89, "ωB97M-V": 0.76}, "agreement": "The slab's 5 methods with dispersion agree on the sign, and span 0.36 eV, or 48% of r²SCAN+rVV10's value."}], "states": [{"state": "the reaction's top", "energy_eV": 0.8, "lengths_Å": {"Mo214–N91": 2.03, "N91–H93": 2.37, "Mo214–Cl218": 3.9, "H93–Cl218": 1.29}, "height_of_its_Mo_above_the_undisturbed_layer's_highest_heavy_atom_Å": -7.3, "bonded_neighbours_Å": {"N91": "H92 1.03, Si61 1.75, Mo214 2.03", "H93": "Cl218 1.29", "Mo214": "O215 1.68, O216 1.70, O193 2.23, N91 2.03, Cl217 2.33", "Cl218": "H93 1.29"}, "bader_charges_e": {"N91": -1.72, "H93": 0.32, "Mo214": 2.57, "Cl218": -0.32}, "gap_eV": {"r²SCAN+rVV10": 2.6, "HSE06-D3(BJ)": 3.65}, "dipole_e_Å": -0.55}, {"state": "the products on the surface", "energy_eV": 0.18, "lengths_Å": {"Mo214–N91": 2.02, "N91–H93": 4.42, "Mo214–Cl218": 5.02, "H93–Cl218": 1.4}, "height_of_its_Mo_above_the_undisturbed_layer's_highest_heavy_atom_Å": -7.4, "bonded_neighbours_Å": {"N91": "H92 1.03, Si61 1.73, Mo214 2.02", "H93": "Cl218 1.40", "Mo214": "O215 1.68, O216 1.70, O193 2.24, N91 2.02, Cl217 2.32", "Cl218": "H93 1.40"}, "bader_charges_e": {"N91": -1.71, "H93": 0.47, "Mo214": 2.57, "Cl218": -0.54}, "gap_eV": {"r²SCAN+rVV10": 2.7, "HSE06-D3(BJ)": 3.74}, "dipole_e_Å": -0.76}, {"state": "the surface without what leaves", "energy_eV": 0.75, "lengths_Å": {"Mo214–N91": 2.02}, "height_of_its_Mo_above_the_undisturbed_layer's_highest_heavy_atom_Å": -7.4, "bonded_neighbours_Å": {"N91": "H92 1.03, Si61 1.74, Mo214 2.02", "Mo214": "O215 1.68, O216 1.70, O193 2.23, N91 2.02, Cl217 2.34"}, "bader_charges_e": {"N91": -1.7, "Mo214": 2.57}, "gap_eV": {"r²SCAN+rVV10": 2.58, "HSE06-D3(BJ)": 3.61}, "dipole_e_Å": -0.44}], "notes_on_the_results": {"doubts": ["Its saddle wasn't followed down to the reactants and the products.", "The search met a form of the layer that lies 0.25 eV below the one that it was given, and its energies count from that."]}}, {"sort": "an attack at the inhibitor's own O–H", "equation": "[C₈H₁₇O₃P]H* + MoO₂Cl₂ → [C₈H₁₇O₃P]MoO₂Cl* + HCl"}], "rates": {"celsius": [250, 400, 550], "gas_pressure_Pa": 10, "log10_collisions_with_a_site_per_second": [4.2, 4.2, 4.1], "the_whole_molecule": {"vibrations": "estimated", "entropy_of_adsorption_J_per_mol_K_at_400_C_and_1_bar": -163, "desorption": {"log10_rate_constant_per_second": {"r²SCAN+rVV10": [12.5, "at once", "at once"], "rev-vdW-DF2": ["at once", "at once", "at once"], "optB88-vdW": [11.5, 12.6, "at once"], "HSE06-D3(BJ)": [11.9, 12.9, "at once"], "ωB97M-V": [12.1, 13.1, "at once"]}}, "log10_share_of_sites_taken_if_it_did_not_react": {"r²SCAN+rVV10": [-8.3, -9.3, -9.8], "rev-vdW-DF2": [-9.4, -10.1, -10.5], "optB88-vdW": [-7.2, -8.4, -9.2], "HSE06-D3(BJ)": [-7.7, -8.8, -9.4], "ωB97M-V": [-7.9, -8.9, -9.6], "spread": [2.2, 1.7, 1.3]}}, "reactions": [{"equation": "N–H* + MoO₂Cl₂ → N–MoO₂Cl* + HCl", "vibrations": "estimated", "over_its_transition_state_from_the_bound_molecule": {"log10_prefactor_per_second_at_400_C": 11.7, "log10_rate_constant_per_second": {"r²SCAN+rVV10": [0.0, 2.6, 4.3], "rev-vdW-DF2": [-1.0, 1.8, 3.6], "optB88-vdW": [-1.6, 1.3, 3.2], "HSE06-D3(BJ)": [1.0, 3.4, 4.9], "ωB97M-V": [0.1, 2.7, 4.3], "spread": [2.6, 2.1, 1.7]}}, "log10_rate_per_site_per_second_if_it_were_the_only_reaction": {"r²SCAN+rVV10": [-8.3, -6.6, -5.6], "rev-vdW-DF2": [-10.3, -8.2, -6.9], "optB88-vdW": [-8.9, -7.1, -5.9], "HSE06-D3(BJ)": [-6.7, -5.4, -4.6], "ωB97M-V": [-7.8, -6.3, -5.3], "spread": [3.6, 2.8, 2.3]}}, {"equation": "[C₈H₁₇O₃P]H* + MoO₂Cl₂ → [C₈H₁₇O₃P]MoO₂Cl* + HCl, where the inhibitor's group is in square brackets", "vibrations": "calculated and estimated", "over_its_transition_state_from_the_bound_molecule": {"log10_prefactor_per_second_at_400_C": 11.7, "arrhenius_activation_energy_eV_at_400_C": {"r²SCAN+rVV10": 0.42, "rev-vdW-DF2": 0.56, "optB88-vdW": 0.52, "HSE06-D3(BJ)": 0.47, "ωB97M-V": 0.41}, "log10_rate_constant_per_second": {"r²SCAN+rVV10": [7.6, 8.5, 9.1], "rev-vdW-DF2": [6.3, 7.5, 8.3], "optB88-vdW": [6.7, 7.8, 8.5], "HSE06-D3(BJ)": [7.2, 8.2, 8.8], "ωB97M-V": [7.8, 8.6, 9.2], "spread": [1.5, 1.1, 0.9]}}, "log10_chance_that_a_colliding_molecule_reacts_before_it_leaves": {"r²SCAN+rVV10": [-4.9, -4.9, -4.8], "rev-vdW-DF2": [-7.2, -6.7, -6.3], "optB88-vdW": [-4.8, -4.8, -4.8], "HSE06-D3(BJ)": [-4.7, -4.8, -4.7], "ωB97M-V": [-4.3, -4.5, -4.5], "spread": [2.9, 2.2, 1.8]}, "log10_rate_per_site_per_second_if_it_were_the_only_reaction": {"r²SCAN+rVV10": [-0.7, -0.7, -0.7], "rev-vdW-DF2": [-3.0, -2.5, -2.2], "optB88-vdW": [-0.6, -0.6, -0.7], "HSE06-D3(BJ)": [-0.5, -0.6, -0.6], "ωB97M-V": [-0.1, -0.3, -0.4], "spread": [2.9, 2.2, 1.8]}}]}}, "run_times": ["annealing of the layer with the learned potential PET-MAD and D3(BJ), 2 runs (213 to 240 atoms): 698 to 1,789 s each on 16 vCPUs (AMD EPYC, Intel Xeon).", "search for the precursor's poses on the layer with the learned potential PET-MAD and D3(BJ), 2 runs (218 to 245 atoms): 983 to 1,250 s each on 16 vCPUs (AMD EPYC, Intel Xeon).", "search for the precursor's reaction in the layer with the learned potential PET-MAD and D3(BJ), 4 runs (218 to 245 atoms): 3,552 to 4,752 s each on 16 vCPUs (Intel Xeon).", "r²SCAN+rVV10 relaxation of a molecule in the DFT code, with the learned potential PET-MAD choosing the steps, 2 runs (2 to 5 atoms): 15 to 22 s each on 8 vCPUs (AMD EPYC).", "r²SCAN+rVV10 single point of a molecule in the DFT code, with a search for lower electronic states, 2 runs (2 to 5 atoms): 16 to 33 s each on 8 vCPUs (AMD EPYC).", "r²SCAN+rVV10 relaxation, with the learned potential PET-MAD choosing the steps, 23 runs (213 to 245 atoms): 36 to 562 s each on 16 vCPUs (AMD EPYC, Intel Xeon).", "anneals by molecular dynamics, and relaxations with a learned potential, and not DFT, 7 runs (218 to 245 atoms): 117 to 197 s each on one shared H100.", "r²SCAN+rVV10 single point, with a search for lower electronic states, 15 runs (213 to 245 atoms): 97 to 740 s each on 16 vCPUs (AMD EPYC, Intel Xeon).", "r²SCAN+rVV10 held relaxation, with the learned potential PET-MAD choosing the steps (245 atoms): 250 s on 16 vCPUs (Intel Xeon).", "r²SCAN+rVV10 search for a saddle in the DFT code, with the learned potential PET-MAD choosing the steps, 6 runs (218 to 245 atoms): 111 to 365 s each on 16 vCPUs (AMD EPYC, Intel Xeon).", "rev-vdW-DF2 single point, with a search for lower electronic states, 3 runs (213 to 240 atoms): 56 to 164 s each on 16 vCPUs (AMD EPYC, Intel Xeon).", "optB88-vdW single point, with a search for lower electronic states, 3 runs (213 to 240 atoms): 86 to 279 s each on 16 vCPUs (AMD EPYC, Intel Xeon).", "HSE06-D3(BJ) single point, with a search for lower electronic states, 3 runs (213 to 240 atoms): 281 to 348 s each on 16 vCPUs (AMD EPYC).", "rev-vdW-DF2 single point of a molecule in the DFT code, with a search for lower electronic states, 2 runs (2 to 5 atoms): 15 to 16 s each on 8 vCPUs (AMD EPYC).", "optB88-vdW single point of a molecule in the DFT code, with a search for lower electronic states, 2 runs (2 to 5 atoms): 11 to 15 s each on 8 vCPUs (AMD EPYC).", "HSE06-D3(BJ) single point of a molecule in the DFT code, with a search for lower electronic states, 2 runs (2 to 5 atoms): 14 to 23 s each on 8 vCPUs (AMD EPYC).", "rev-vdW-DF2 single points on 5 structures in the DFT code, with a search for lower electronic states (245 atoms): 730 s on 16 vCPUs (Intel Xeon).", "optB88-vdW single points on 5 structures in the DFT code, with a search for lower electronic states (245 atoms): 844 s on 16 vCPUs (Intel Xeon).", "HSE06-D3(BJ) single points on 5 structures in the DFT code, with a search for lower electronic states (245 atoms): 2,748 s on 16 vCPUs (Intel Xeon).", "ωB97M-V single point, with a search for lower electronic states, 2 runs (213 to 216 atoms): 1,319 to 2,671 s each on 16 vCPUs (Intel Xeon).", "ωB97M-V single point of a molecule in the DFT code, with a search for lower electronic states, 2 runs (2 to 5 atoms): 35 to 38 s each on 8 vCPUs (AMD EPYC).", "rev-vdW-DF2 single points on 6 structures in the DFT code, with a search for lower electronic states (218 atoms): 680 s on 16 vCPUs (AMD EPYC).", "optB88-vdW single points on 6 structures in the DFT code, with a search for lower electronic states (218 atoms): 1,290 s on 16 vCPUs (Intel Xeon).", "HSE06-D3(BJ) single points on 6 structures in the DFT code, with a search for lower electronic states (218 atoms): 4,143 s on 16 vCPUs (Intel Xeon).", "ωB97M-V single points on 6 structures in the DFT code, with a search for lower electronic states (218 atoms): 10,616 s on 16 vCPUs (Intel Xeon).", "r²SCAN+rVV10 force constants by finite differences in the DFT code, 2 runs (213 to 218 atoms): 585 to 1,451 s each on 16 vCPUs (AMD EPYC, Intel Xeon).", "r²SCAN+rVV10 force constants by finite differences in the DFT code (5 atoms): 143 s on 8 vCPUs (AMD EPYC)."]}